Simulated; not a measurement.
{"series": "Co on Sn's site in different crystals", "what_changes": "the host, in order of its band gap", "about": "These values are gathered from the members' own records, and the series may have further members that aren't given here. A pair of members is compared in the methods that have both. The methods disagree on it if two put it in opposite orders, each by more than any stated margin, and it's otherwise too close to tell if one is within that margin. Signs are counted likewise. A percentage is null where the mean size is within the margin. Agreement between methods doesn't show that they're right.", "quantities": [{"quantity": "the donor level, at which it stops being positive, in eV below the conduction-band bottom", "methods_and_checks": ["Each member is one guest atom in a supercell at one k-point, corrected for the cell's size, and usually by a larger cell in r²SCAN, which in narrow gaps has four. With VASP its structures were searched for in PBEsol and relaxed in r²SCAN, with rVV10 where that is named. The hybrids HSE06 and DD-RSH-CAM, in our DFT code, start mainly from those and from each other's, and r²SCAN's levels are set against HSE06's band edges, so the three aren't independent. Spin–orbit coupling is left out. Where an element has several sites, members may be on different ones. A value that isn't settled is left out, and the members' own records have further doubts. On 104 measured levels r²SCAN was 14% of the gap off on average, which passed our mark. It missed on 3d metals on a site and in Ge. On 105 measured levels HSE06 was 13% of the gap off on average, which passed our mark. It missed on 3d metals on a site, on interstitials and in Ge. On 98 measured levels DD-RSH-CAM was 16% of the gap off on average, which passed our mark. It missed on 3d metals on a site, on interstitials, in Ge, on single acceptors, on interstitial hydrogen and on 3d metals. The tests of the method as it's run here weren't blind: the calculation, and our rules for which values count, were refined after results on those cases had been seen, though nothing was fitted to them. In earlier blind tests against measurement, all three passed our mark on hydrogen and missed it on single donors, and r²SCAN passed it on 3d metals and missed it on single acceptors. A level in the gap is never negative, so the tally of signs says nothing here."], "members": [{"member": "SnO (P4/nmm)", "note": "None was found in each method."}, {"member": "SnO2 (P4_2/mnm)", "r²SCAN": 2.04, "HSE06": 2.71, "DD-RSH-CAM": 2.59}, {"member": "Zn2SnO4 (P4_122)", "note": "It isn't settled in HSE06.", "r²SCAN": 2.31, "DD-RSH-CAM": 3.02}], "agreement": {"margin": 0.05, "all methods": {"on_each_member's_sign": {"agree": 2, "disagree": 0}, "on_each_pair's_order": {"agree": 1, "disagree": 0}}, "DD-RSH-CAM against r²SCAN": {"on_each_member's_sign": {"agree": 2, "disagree": 0}, "on_each_pair's_order": {"agree": 1, "disagree": 0}, "mean_difference": 0.63, "mean_absolute_difference_as_percent_of_the_mean_size": 29.0, "mean_absolute_difference_in_changes_between_members_as_percent_of_their_mean_size": 59.3}}}, {"quantity": "the acceptor level, at which it turns negative, in eV above the valence-band top", "methods_and_checks": ["Each member is one guest atom in a supercell at one k-point, corrected for the cell's size, and usually by a larger cell in r²SCAN, which in narrow gaps has four. With VASP its structures were searched for in PBEsol and relaxed in r²SCAN, with rVV10 where that is named. The hybrids HSE06 and DD-RSH-CAM, in our DFT code, start mainly from those and from each other's, and r²SCAN's levels are set against HSE06's band edges, so the three aren't independent. Spin–orbit coupling is left out. Where an element has several sites, members may be on different ones. A value that isn't settled is left out, and the members' own records have further doubts. On 104 measured levels r²SCAN was 14% of the gap off on average, which passed our mark. It missed on 3d metals on a site and in Ge. On 105 measured levels HSE06 was 13% of the gap off on average, which passed our mark. It missed on 3d metals on a site, on interstitials and in Ge. On 98 measured levels DD-RSH-CAM was 16% of the gap off on average, which passed our mark. It missed on 3d metals on a site, on interstitials, in Ge, on single acceptors, on interstitial hydrogen and on 3d metals. The tests of the method as it's run here weren't blind: the calculation, and our rules for which values count, were refined after results on those cases had been seen, though nothing was fitted to them. In earlier blind tests against measurement, all three passed our mark on hydrogen and missed it on single donors, and r²SCAN passed it on 3d metals and missed it on single acceptors. A level in the gap is never negative, so the tally of signs says nothing here."], "members": [{"member": "SnO (P4/nmm)", "note": "None was found in each method."}, {"member": "SnO2 (P4_2/mnm)", "r²SCAN": 2.01, "HSE06": 1.06, "DD-RSH-CAM": 2.02}, {"member": "Zn2SnO4 (P4_122)", "r²SCAN": 1.99, "HSE06": 1.59, "DD-RSH-CAM": 2.03}], "agreement": {"margin": 0.05, "all methods": {"on_each_member's_sign": {"agree": 2, "disagree": 0}, "on_each_pair's_order": {"agree": 0, "disagree": 0, "too_close_to_tell": 1}}, "HSE06 against r²SCAN": {"on_each_member's_sign": {"agree": 2, "disagree": 0}, "on_each_pair's_order": {"agree": 0, "disagree": 0, "too_close_to_tell": 1}, "mean_difference": -0.675, "mean_absolute_difference_as_percent_of_the_mean_size": 33.7, "mean_absolute_difference_in_changes_between_members_as_percent_of_their_mean_size": null}, "DD-RSH-CAM against r²SCAN": {"on_each_member's_sign": {"agree": 2, "disagree": 0}, "on_each_pair's_order": {"agree": 0, "disagree": 0, "too_close_to_tell": 1}, "mean_difference": 0.025, "mean_absolute_difference_as_percent_of_the_mean_size": 1.3, "mean_absolute_difference_in_changes_between_members_as_percent_of_their_mean_size": null}}}, {"quantity": "formation energy from the elements at 0 K, with the Fermi level in mid-gap, in eV", "methods_and_checks": ["The guest comes from its element at 0 K, and any atom that it replaces returns to its own, so no compound limits their chemical potentials. The Fermi level is in the middle of HSE06's gap, and each method has its own lowest charge there. The elements have r²SCAN's structures and magnetic orders in each method, but for weak moments and moves worth under 0.05 eV, and any change that r²SCAN found in a larger supercell is added in each. Unless it's noted otherwise, the r²SCAN and rev-vdW-DF2 values are VASP's, shifted by our DFT code's difference from it on single points in r²SCAN. The HSE06 value comes from the same code and supercells as its levels, with no dispersion forces. The rev-vdW-DF2 value comes from single points in VASP on r²SCAN's structures and spins, at each charge within 0.5 eV of the lowest in r²SCAN. HSE06's and rev-vdW-DF2's formation energies haven't been checked against measurements."], "members": [{"member": "SnO (P4/nmm)", "note": "HSE06's value rests on elemental Co, and a hybrid is poorly suited to a magnetic metal.", "r²SCAN+rVV10": 1.3, "HSE06": -0.02, "rev-vdW-DF2": 2.0}, {"member": "SnO2 (P4_2/mnm)", "note": "The charge in mid-gap is 0 in r²SCAN, −1 in HSE06, 0 in rev-vdW-DF2. HSE06's value rests on elemental Co, and a hybrid is poorly suited to a magnetic metal.", "r²SCAN": 3.47, "HSE06": 3.2, "rev-vdW-DF2": 3.09}, {"member": "Zn2SnO4 (P4_122)", "r²SCAN": 2.6, "rev-vdW-DF2": 2.38}], "agreement": {"margin": 0.1, "all methods": {"on_each_member's_sign": {"agree": 2, "disagree": 0, "too_close_to_tell": 1}, "on_each_pair's_order": {"agree": 2, "disagree": 0}}, "HSE06 against rev-vdW-DF2": {"on_each_member's_sign": {"agree": 1, "disagree": 0, "too_close_to_tell": 1}, "on_each_pair's_order": {"agree": 1, "disagree": 0}, "mean_difference": -0.955, "mean_absolute_difference_as_percent_of_the_mean_size": 41.8, "mean_absolute_difference_in_changes_between_members_as_percent_of_their_mean_size": 195.4}, "r²SCAN against rev-vdW-DF2": {"on_each_member's_sign": {"agree": 2, "disagree": 0}, "on_each_pair's_order": {"agree": 1, "disagree": 0}, "mean_difference": 0.3, "mean_absolute_difference_as_percent_of_the_mean_size": 11.0, "mean_absolute_difference_in_changes_between_members_as_percent_of_their_mean_size": 22.5}}}]}